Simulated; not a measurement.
{"formula": "Li6Eu5Sn9", "space_group": "Cmcm", "property": "electric field gradients and quadrupole couplings", "method": {"name": "r²SCAN", "program": "dft", "known_error": "In our tests on 74 crystals, none a known magnet or with a U, 83 quadrupole couplings lay typically 10% from the measured ones, but small ones can be far off, and in four salts with nearly degenerate d orbitals Fe's Mössbauer splittings were mostly 1.6 to 3 times too large."}, "notes": ["The gradients are for atoms at rest. Vzz is the tensor's principal value of largest size. A coupling is the size of eQVzz/h, for the isotope's tabulated quadrupole moment Q (Stone, IAEA, INDC(NDS)-0833, 2021). A site's number counts its element's sites in the structure's order.", "Spin–orbit coupling is left out, which can move the gradients at and beside Eu and Sn. In our tests it moved some heavy elements' by next to nothing, and Bi's in Bi₂Se₃ by over half.", "We haven't compared a gradient at Eu with measurement, so the known error doesn't cover it.", "The gradients are those of the magnetic state, whose order, uneven filling of the orbitals or slight distortion can give a site a gradient or an asymmetry that the structure's symmetry forbids. Where it makes a site's atoms differ, the largest is given. An NQR line leaves out the hyperfine field of that order, which would split it.", "The remaining notes are on the crystal's structure and ground state.", "r²SCAN puts Eu's filled 4f levels too high, which narrows the gap of a compound of divalent Eu or closes it, and its volume can be 5% too small.", "r²SCAN can choose the wrong magnetic order in a metal."], "caution": "Some of these results are doubtful; see the notes after them.", "structure": {"cell": {"a": 4.796, "b": 28.866, "c": 15.04}, "sites": [["Li", "8f", 0, 0.099, 0.153], ["Li", "8f", 0, 0.1615, 0.5246], ["Li", "8f", 0, 0.2645, 0.0541], ["Eu", "4c", 0, 0.2006, 0.25], ["Eu", "4c", 0, 0.3422, 0.25], ["Eu", "4c", 0, 0.4914, 0.25], ["Eu", "8f", 0, 0.4326, 0.0062], ["Sn", "4c", 0, 0.6108, 0.25], ["Sn", "8f", 0, 0.0077, 0.0948], ["Sn", "8f", 0, 0.0886, 0.6538], ["Sn", "8f", 0, 0.2329, 0.6524], ["Sn", "8f", 0, 0.3296, 0.593]], "relaxed_in": "r²SCAN", "starting_structure": "a measured one from the Crystallography Open Database"}, "values": {"sites": {"Li1": {"Vzz_1e21_V_per_m2": 0.04}, "Li2": {"Vzz_1e21_V_per_m2": -0.03}, "Li3": {"Vzz_1e21_V_per_m2": 0.08, "asymmetry": 0.17, "Vzz_axis": "at 86° to its shortest bond (to Sn)", "isotope": "7Li", "quadrupole_coupling_size_MHz": 0.08, "highest_NQR_line_MHz": 0.04}, "Eu1": {"Vzz_1e21_V_per_m2": 3.05, "asymmetry": 0.31, "isotope": "151Eu", "quadrupole_coupling_size_MHz": 66.6, "highest_NQR_line_MHz": 19.6}, "Eu2": {"Vzz_1e21_V_per_m2": -5.95, "asymmetry": 0.7, "isotope": "151Eu", "quadrupole_coupling_size_MHz": 130, "highest_NQR_line_MHz": 36.1}, "Eu3": {"Vzz_1e21_V_per_m2": -5.62, "asymmetry": 0.07, "isotope": "151Eu", "quadrupole_coupling_size_MHz": 123, "highest_NQR_line_MHz": 36.8}, "Eu4": {"Vzz_1e21_V_per_m2": -4.05, "asymmetry": 0.78, "isotope": "151Eu", "quadrupole_coupling_size_MHz": 88.4, "highest_NQR_line_MHz": 24.2}, "Sn1": {"Vzz_1e21_V_per_m2": 18.9, "asymmetry": 0.73}, "Sn2": {"Vzz_1e21_V_per_m2": -14.7, "asymmetry": 0.67}, "Sn3": {"Vzz_1e21_V_per_m2": -16.3, "asymmetry": 0.64}, "Sn4": {"Vzz_1e21_V_per_m2": 20.0, "asymmetry": 0.83}, "Sn5": {"Vzz_1e21_V_per_m2": 12.6, "asymmetry": 0.3}}}, "ground_state": {"method": "r²SCAN", "program": "dft", "energy_above_hull_meV_per_atom": 0, "magnetic_order": "ferrimagnetic", "kind_of_order_is_decided_in_this_method": false}, "notes_on_the_results": {"notes": ["At Eu1, Eu2, Eu3, Eu4, Sn1, Sn2, Sn3, Sn4 and Sn5, a coarser mesh of k-points may change the gradient by up to a quarter, or by 0.04 × 10²¹ V/m² where it is small.", "At Li1 the asymmetry comes out as 1.00, and 7Li's coupling and highest NQR line as 0.037 and 0.021 MHz. Only Vzz is given as a value, and it shows only that the gradient is near zero, since in a metal so small a one may be mostly the k-mesh's noise.", "At Li2 the asymmetry comes out as 0.14, with Vzz along c, and 7Li's coupling and highest NQR line as 0.032 and 0.016 MHz. Only Vzz is given as a value, and it shows only that the gradient is near zero, since in a metal so small a one may be mostly the k-mesh's noise.", "Where the asymmetry is near 1, Vzz's sign and axis say little.", "The remaining notes are on the crystal's structure and ground state.", "The magnetic order is undecided, since the lowest states are too close to rank with confidence.", "Spin–orbit coupling takes the ground state's density of states at the Fermi level from 0.34 to 0.83 per eV per atom. So large a change may come from a sharp peak, and is then unreliable."]}, "run_times": {"this_property": ["r²SCAN single point with electric field gradients, 2 runs (40 atoms, spin-polarised): 4.4 min (81 k-points) and 8.6 min (144 k-points) on 16 vCPUs (AMD EPYC)."]}}